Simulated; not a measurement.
{"formula": "Ca8Ag2Sn", "space_group": "C2/m", "property": "Mössbauer parameters", "of": {"nucleus": "119Sn"}, "method": {"name": "r²SCAN", "program": "dft", "known_error": "In our tests its isomer shifts missed 27 measured ones by 0.12 mm/s on average, and its splittings were typically a quarter off, and too large for tin(II)."}, "notes": ["The parameters are for atoms at rest. Velocities are for the γ ray of 23.87 keV. The splitting has the sign of eQVzz, for the excited level's tabulated quadrupole moment Q of −132 mb (Stone, IAEA, INDC(NDS)-0833, 2021).", "The isomer shift is against CaSnO₃ or SnO₂, from the density at the nucleus by a straight line that is fitted to the measured shifts of 27 sites. How well it ranks similar crystals hasn't been tested.", "Spin–orbit coupling is left out, which can move the gradients at and beside Sn. In our tests it moved some heavy elements' by next to nothing, and Bi's in Bi₂Se₃ by over half."], "structure": {"cell": {"a": 9.405, "b": 14.101, "c": 5.668, "beta": 105.01}, "sites": [["Ca", "4g", 0, 0.2362, 0], ["Ca", "4i", 0.3742, 0, 0.1876], ["Ca", "8j", 0.1962, 0.1283, 0.5864], ["Ag", "4h", 0, 0.3158, 0.5], ["Sn", "2a", 0, 0, 0]], "relaxed_in": "r²SCAN", "starting_structure": "a calculated one from the Alexandria database"}, "values": {"sites": {"Sn": {"isomer_shift_mm_per_s": 1.89, "quadrupole_splitting_mm_per_s": -0.8, "Vzz_1e21_V_per_m2": 9.25, "asymmetry": 0.49, "Vzz_axis": "at 90° to its shortest bond (to Ca)"}}}, "ground_state": {"method": "r²SCAN", "program": "dft", "energy_above_hull_meV_per_atom": 89, "magnetic_order": "none"}, "notes_on_the_results": {"notes": ["By Löwdin's projections, Sn's valence shell holds 1.53 s and 3.69 p electrons, of which the p orbital along the axis of Vzz holds 1.18 electrons, and the two across it 1.26 each on average. These counts move charge from anions to cations, so they compare only between sites with like neighbours, and to about 0.03 electron. In our tests an imbalance of under 0.2 electron followed the gradient poorly. In a few test crystals an s electron was worth about +3.6 mm/s of shift, and a p electron −0.4."]}, "run_times": {"this_property": ["r²SCAN single point with electric field gradients, 2 runs (11 atoms): 13 s (270 k-points) and 34 s (588 k-points) on 16 vCPUs (AMD EPYC).", "r²SCAN single point (11 atoms, 270 k-points): 16 s on 16 vCPUs (AMD EPYC).", "Together these used 17 vCPU-minutes."]}}